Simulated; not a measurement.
{"formula": "Ta6Mo5Ir", "space_group": "Immm", "property": "Mössbauer parameters", "of": {"nucleus": "193Ir"}, "method": {"name": "r²SCAN", "program": "dft", "known_error": "These runs use's own PAW data, which differ from the ground state's."}, "notes": ["Spin–orbit coupling is left out, which can move the gradients at and beside Ta and Ir. In our tests it moved some heavy elements' by next to nothing, and Bi's in Bi₂Se₃ by over half."], "structure": {"cell": {"a": 4.539, "b": 6.407, "c": 13.626}, "sites": [["Ta", "4g", 0, 0.2472, 0], ["Ta", "8l", 0, 0.2515, 0.3326], ["Mo", "2b", 0, 0.5, 0.5], ["Mo", "4i", 0, 0, 0.1668], ["Mo", "4j", 0.5, 0, 0.3357], ["Ir", "2c", 0.5, 0.5, 0]], "relaxed_in": "r²SCAN", "starting_structure": "a calculated one from the Alexandria database"}, "values": {"sites": {"Ir": {"isomer_shift_mm_per_s": 1.2, "quadrupole_splitting_mm_per_s": 0.41, "Vzz_1e21_V_per_m2": 2.68, "asymmetry": 0.03, "Vzz_axis": "along b"}}}, "ground_state": {"method": "r²SCAN", "program": "dft", "energy_above_hull_meV_per_atom": 0, "magnetic_order": "none"}, "notes_on_the_results": {"notes": ["The parameters are for atoms at rest. Velocities are for the γ ray of 73 keV. The splitting has the sign of eQVzz, for the ground level's tabulated quadrupole moment Q of +751 mb (Stone, IAEA, INDC(NDS)-0833, 2021).", "At Ir, a coarser mesh of k-points changes the quadrupole splitting by 0.03 mm/s.", "By Löwdin's projections in the DFT code, Ir's d orbitals hold 7.82 electrons, and dxy + dx²−y² − (dxz + dyz)/2 − dz² is +0.02, with z along the axis of Vzz. These counts move charge from anions to cations, so they compare only between sites with like neighbours, and to about 0.03 electron. A positive imbalance makes Vzz more positive, but uneven p orbitals, which aren't counted, often outweigh it.", "The isomer shift is against Ir metal, from the density at the nucleus by a straight line that is fitted to the measured shifts of 7 sites. So few sites make the known error itself unsure, and five of them are complex ions, which we calculated in salts of our own choice."]}, "run_times": {"this_property": ["r²SCAN single point with electric field gradients (12 atoms, 960 k-points): 1.9 min on 4 vCPUs (Intel Xeon).", "r²SCAN single point with electric field gradients on a coarser k-mesh as a check (12 atoms, 480 k-points): 40 s on 4 vCPUs (Intel Xeon).", "r²SCAN single point (12 atoms, 480 k-points): 16 s on 16 vCPUs (Intel Xeon).", "Together these used 15 vCPU-minutes."]}}